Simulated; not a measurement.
{"formula": "CaAcReO6", "space_group": "P312", "property": "orbital make-up of the electronic states", "method": {"name": "r²SCAN, with Löwdin's projections of the states", "program": "our DFT code", "known_error": "In our tests on 61 crystals, our DFT code and VASP agreed within 0.05 eV on a centre and 1 point on a share nine times in ten, but another choice of orbitals often changes a share by 10 to 60% of itself, and typically moves a centre by 0.1 eV, or by 0.3 for an early metal's d and 0.7 for a metal's p."}, "notes": ["Our DFT code projects the states on free atoms' orbitals, made orthogonal by Löwdin's method, and our own script averages over energy, so counts and shares are approximate.", "A shell's centre is the mean energy of the middle 80% of its filled states, over all its element's atoms, and its marks are the means around their 10% and 90% points. Its count includes its share of the bonds, so a formally empty shell has one too.", "What a shell has below the lowest energy that is counted, as in the 2s bands of N, O and F, is left out, so its count can be short.", "Energies are from the valence-band top, and states are counted down to −12 eV. A shell may have gaps between its marks, so its centre is a mean and needn't be a level. Weight in a distant band can pull a mark far out, and the centre too.", "The shares of the highest filled and the lowest empty state are means over any states that are degenerate with them. Those within 0.3 eV can differ, since a flatter band nearby can outweigh that state.", "The rest of the states lies in shells that aren't named, such as most elements' outer s, or in no orbital, as between the atoms. Most metals' empty p shells aren't projected on, so their neighbours' counts and shares take in part of that weight.", "The empty d shell of Ca is projected on for the shares, and not for the counts.", "The d shells of Ca and Ac are wide enough to take in part of the neighbours' states, so their weight in the filled states can be too high.", "The f shell of Ac is empty in the free atom, so its count is mixed in from other states, and its weight in the filled states depends much on the projection.", "These states are calculated without spin–orbit coupling, which would split Re 5d.", "The remaining notes are on the crystal's structure and ground state.", "The gap in r²SCAN is typically 20 to 30% too narrow, by our tests."], "values": {"filled_shells": {"Ac 6d": {"electrons_per_atom": 0.9, "centre_eV": -2.58, "lower_mark_eV": -5.0, "upper_mark_eV": -0.7}, "Ac 5f": {"electrons_per_atom": 0.4, "centre_eV": -1.89, "lower_mark_eV": -4.6, "upper_mark_eV": -0.4}, "Re 5d": {"electrons_per_atom": 3.8, "centre_eV": -4.65, "lower_mark_eV": -5.1, "upper_mark_eV": -4.2}, "O 2p": {"electrons_per_atom": 4.8, "centre_eV": -1.93, "lower_mark_eV": -4.7, "upper_mark_eV": -0.3}}, "shares_within_0.3_eV_of_the_valence_band_top_percent": {"O 2p": 95, "Ac 6d": 1, "Ca 3d": 1, "Ac 5f": 1, "the rest": 2}, "shares_within_0.3_eV_of_the_conduction_band_bottom_percent": {"Re 5d": 54, "O 2p": 30, "Ac 6d": 10, "Ca 3d": 2, "Ac 5f": 1, "the rest": 3}, "shares_of_the_highest_filled_state_percent": {"O 2p": 96, "the rest": 4}, "shares_of_the_lowest_empty_state_percent": {"Re 5d": 57, "O 2p": 24, "Ac 6d": 14, "Ca 3d": 2, "Ac 5f": 1, "the rest": 3}}, "structure": {"cell": {"a": 5.56, "c": 5.141}, "sites": [["Ca", "1a", 0, 0, 0], ["Ac", "1d", "1/3", "2/3", 0.5], ["Re", "1e", "2/3", "1/3", 0], ["O", "6l", 0.3878, 0.058, 0.7909]], "relaxed_in": "r²SCAN", "starting_structure": "a calculated one from the Alexandria database"}, "ground_state": {"method": "r²SCAN", "program": "our DFT code", "energy_above_hull_meV_per_atom": 50, "magnetic_order": "none"}, "run_times": {"this_property": ["Our DFT code, r²SCAN single point with density of states, 2 runs (9 atoms, 5×5×5 k-mesh, 1,584-point k-mesh for the density of states): 23 to 24 s each on 16 vCPUs (Intel Xeon).", "Of these, the runs added for the analysis of the shells (methods run: r²SCAN) used 6.4 vCPU-minutes.", "Of these, the runs added for the analysis of the band edges (methods run: r²SCAN) used 6.1 vCPU-minutes.", "A calculation may also rest on runs that weren't added for it."]}}